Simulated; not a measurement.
{"formula": "Ga7Se10", "space_group": "R32", "property": "point defect", "of": {"defect": "F on Se's site", "site": ["Se", "9d", 0.5861, 0, 0]}, "method": {"name": "HSE06 supercell at one k-point, with the atoms held where r²SCAN+rVV10 left them after a search in PBEsol, and corrected for its size", "program": "VASP 6.6.1, with our DFT code for the band gap and the permittivities, and pydefect 0.10.1 for the correction"}, "notes": ["Charges from +1 to −1 were calculated, in a supercell of 68 atoms whose images lie 13.3 Å apart. There, at one mean-value k-point, away from Γ, VASP relaxed twelve defect structures with PBEsol, and then, with r²SCAN+rVV10, the best at each charge that the defect held. A relaxation stops, often at its first step in the second functional, once it is predicted to gain under 4 meV more in the first or 8 meV in the second, and that gain is counted. One that runs out of steps may have up to 50 meV left. The size correction (after Kumagai and Oba) uses a static permittivity of 9.0 to 11.2 by axis. Of three sites it is on the one that is lowest at a charge of +1, by 0.61 and 0.71 eV in PBEsol. Its other charges were started only there, and on another site its levels may differ. Of the five sites that Se has, only three were calculated.", "Only the nearest neighbours are listed, so longer bonds may be left out.", "The remaining notes are on the crystal's structure and ground state.", "The gap in r²SCAN+rVV10 is typically 20 to 30% too narrow, by our tests."], "caution": "Some of these results are doubtful; see the notes after them.", "structure": {"cell": {"a": 13.298, "c": 16.694}, "sites": [["Ga", "6c", 0, 0, 0.0733], ["Ga", "18f", 0.0047, 0.4179, 0.7494], ["Ga", "18f", 0.0794, 0.1938, 0.2713], ["Se", "6c", 0, 0, 0.3306], ["Se", "9d", 0.5861, 0, 0], ["Se", "9e", 0.1749, 0, 0.5], ["Se", "18f", 0.0311, 0.465, 0.393], ["Se", "18f", 0.0557, 0.8648, 0.1311]], "relaxed_in": "r²SCAN+rVV10", "starting_structure": "a guess, made by putting other elements into another crystal's structure, and relaxing or resizing it with learned potentials"}, "values": {"host_band_gap_eV": 2.55, "stable_charges": [1, -1], "further_charges_may_be_stable": true, "transition_levels": [{"charges": "+1/-1", "above_valence_band_eV": 1.47, "below_conduction_band_eV": 1.09}]}, "ground_state": {"method": "r²SCAN+rVV10", "program": "our DFT code", "energy_above_hull_meV_per_atom": 3, "magnetic_order": "none"}, "notes_on_the_results": {"notes": ["VASP then ran HSE06 on three of the defect's structures and on the perfect cell, with the atoms held. Those are the states that were stable in r²SCAN or might become so, and the hybrid hasn't tested any other charge. The valence-band top is the perfect cell's highest level, moved by r²SCAN's step from its k-point to the true top, and the gap of 2.6 eV is HSE06's by our DFT code.", "As the Fermi level rises through the gap, the defect's charge goes from +1 to −1. (+1/−1) lies 1.47 eV above the valence-band top and 1.09 eV below the conduction-band bottom. It takes more than one electron at once, but there the charge 0 lies 0.08 eV higher, so near that a negative U isn't shown.", "Counting from the valence-band top, the study from r²SCAN+rVV10's energies, in the same gap, has (+1/−1) at 1.38 eV.", "At a charge of +1, it has 2 Ga at 2.00 Å, where Se had 2 Ga at 2.36 Å, and lies 1.0 Å off the site. At a charge of −1, it has 2 Ga at 1.82 to 2.40 Å, where Se had 2 Ga at 2.36 Å, and lies 0.9 Å off the site.", "HSE06 often makes so wide a gap too narrow, by a few tenths of an eV or, in the widest, by over 2 eV, so levels may lie further from one edge or both than is given, and one just inside the true gap may be missed."], "on_the_method": {"known_error": "Twenty donors' levels were 0.13 eV from measured ones on average, but the eight deeper than 0.1 eV were 0.3 off and the worst 1.2."}}, "run_times": {"this_property": ["Our DFT code, r²SCAN single point (34 atoms, 3×3×3 k-mesh): 56 s on 4 vCPUs (AMD EPYC).", "Our DFT code, r²SCAN single point (34 atoms, 54 k-points): 32 s on 16 vCPUs (AMD EPYC).", "Our DFT code, r²SCAN single point with band energies, 2 runs (34 atoms, 3×3×3 k-mesh): 30 s (bands at 11 k-points) and 41 s (bands at 25 k-points) on 16 vCPUs (AMD EPYC).", "Our DFT code, HSE06 single point with band energies (34 atoms, 2×2×2 k-mesh, bands at 3 k-points): 4.3 min on 32 vCPUs (AMD EPYC).", "Our DFT code, r²SCAN single point with band energies (34 atoms, 3×3×3 k-mesh, bands at 4 k-points): 23 s on 16 vCPUs (AMD EPYC).", "Our DFT code, r²SCAN DFPT Γ-point phonons, permittivity and Born charges with their ground state (34 atoms, 3×3×3 k-mesh, further k-points of its own for the field's response): 6.1 min on 16 vCPUs (AMD EPYC).", "pydefect, finite-size charge corrections, 13 runs: 2 to 3 s each on 4 vCPUs, summing to 30 s.", "Its runs, timed or not, include those on the perfect crystal, and the semilocal search for the defect's structures."]}}